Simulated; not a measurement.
{"formula": "Cs2RbAgF6", "space_group": "Fm-3m", "property": "refractive index and optical absorption", "method": {"name": "r²SCAN by independent particles, moved to HSE06's gap, without excitons, local fields, phonons or spin–orbit coupling", "program": "dft", "known_error": "We have no test on magnets, and in our tests on 54 other crystals with direct gaps over 1.2 eV, it missed the refractive index measured below the gap by 3% on average."}, "notes": ["In a magnet one shift for all transitions is crude, and those within an ion's own shell, which colour many such crystals, are missing.", "The onsets share the error of HSE06's gap. We have no test on such magnets, and in our tests on 44 magnetic insulators of 3d metals HSE06 missed the measured gap by 0.7 eV on average.", "The remaining notes are on the crystal's structure and ground state.", "r²SCAN can choose the wrong magnetic order, or give one to a crystal that really has none."], "caution": "Some of these results are doubtful; see the notes after them.", "values": {"refractive_index_at_long_wavelengths": 1.62, "electronic_permittivity": 2.62, "refractive_index_at_589_nm": 1.67, "abbe_number": 12, "onset_of_direct_absorption_at_1_per_μm_eV": 3.11, "onset_above_band_gap_eV": 0.0, "onset_of_direct_absorption_at_10_per_μm_eV": 3.11, "direct_absorption_at_589_nm_per_μm": 0, "efficiency_of_an_ideal_solar_cell_0.5_μm_thick_by_direct_absorption_percent": 0.8}, "structure": {"cell": {"a": 9.407}, "sites": [["Cs", "8c", 0.25, 0.25, 0.25], ["Rb", "4a", 0, 0, 0], ["Ag", "4b", 0.5, 0.5, 0.5], ["F", "24e", 0.2795, 0, 0]], "relaxed_in": "r²SCAN", "starting_structure": "a calculated one from the Alexandria database"}, "ground_state": {"method": "r²SCAN", "program": "dft", "energy_above_hull_meV_per_atom": 0, "magnetic_order": "antiferromagnetic"}, "notes_on_the_results": {"notes": ["Every transition is moved up by 1.54 eV, which makes the least direct gap 3.11 eV, as in HSE06. That is also its band gap.", "The transition across r²SCAN's least direct gap is weak: its Kane energy 2|p|²/m is 0.08 eV, as a mean over polarisations. Several states lie at each end, and the Kane energy is summed over those at one end. The first transition at that point whose mean Kane energy is 1 eV or more lies 2.53 eV higher. But absorption is strong just above that gap, so the transition across the least direct gap doesn't describe the edge.", "Up to 10 eV, the mean ε₂, smoothed by 0.1 eV, has peaks of 5.5 at 4.8 eV and 7.3 at 5.6 eV.", "Sunlight (AM1.5G) offers 1.3 mA/cm² above the band gap of 3.11 eV, of which a film 500 nm thick on a mirror, with no reflection at its front, absorbs 0.3. With only the radiative loss of a perfect absorber with that gap, a film's efficiency would be 0.8%.", "The order of its spins splits polarisations that the given structure makes alike, so the spread of the onsets is unsure, and the birefringence may owe something to that order.", "The remaining notes are on the crystal's structure and ground state.", "Without a U, the gap in r²SCAN of a compound with moments on an open d shell can be several times too narrow."]}, "run_times": {"this_property": ["HSE06 single point with band energies (20 atoms, 25 k-points, bands at 4 k-points, spin-polarised): 28 s on 16 vCPUs (AMD EPYC).", "r²SCAN single point with independent-particle optics (20 atoms, 108 k-points, 168 bands, k·p interpolation between the k-points, spin-polarised): 30 s on 16 vCPUs (AMD EPYC).", "r²SCAN single point with independent-particle optics (20 atoms, 108 k-points, 1 k-point for the optics, 33 empty bands, spin-polarised): 10 s on 16 vCPUs (AMD EPYC).", "Together these used 18 vCPU-minutes."]}}